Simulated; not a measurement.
{"material": "amorphous SiO₂/largely crystalline HfO₂ with an oxide layer of 75% Sn and 25% Lu", "family": "dipole layers between amorphous silica and largely crystalline hafnia", "design": {"dopant": "Lu", "codopant": "Sn", "share": 75}, "added_cations_1e14_per_cm2": {"Lu": 1.81, "Sn": 5.44}, "method": "Learned potentials made this structure. NEP89 quenched the two films, and PET-MAD relaxed them, and then, with every mass set to 25 u, melted the middle of the stack at 5000 K, held it at 3200 K for 4.5 ps, cooled it to 1400 K in 9 ps and then to 100 K, and relaxed it. r²SCAN at 500 eV (PAW, Γ point, dipole correction) then relaxed it for up to 12 steps, towards 0.12 eV/Å. Atoms tagged 0 stayed where the potentials put them, and those tagged 2 moved as one body. The undoped stacks' and crystalline oxides' values were calculated beforehand in the DFT code, with the same PAW files. A threshold shift is the vacuum step of a blank, which is the same stack with a layer of HfO₂, less this stack's.", "check_against_measurements": "This method missed its check: for six elements, differences between mean shifts were 0.32 V off, where 0.25 was allowed and predicting no change gives 0.44. That supports a large change's direction, and not its size. The other quantities are unchecked. No measured shift was compared for Lu. No measured shift was compared for Sn.", "limits": "There is no silicon channel, gate metal or fixed charge, and the layer was put at the interface by hand. The potentials have no explicit long-range electrostatics. PET-MAD's energies favour large dipoles more than r²SCAN's do, so it probably exaggerates differences between layers. The slab's free faces can set its gap. The melt's height is fixed by an assumed volume for each oxide, which the added thickness mostly repeats.", "note": "This is one small glass. Its step scatters from glass to glass by 0.6 to 1.2 V, depending on the layer, so only the mean of many is a prediction. A state's shares are as the DFT code divides it among the atoms, and another division would give other shares.", "zero_of_the_shifts": "The blank only adds HfO₂ to HfO₂, which should shift nothing, yet its vacuum step lies 0.26 ± 0.05 V from that of the stack with no layer, for an unknown cause. So the zero of these shifts is unsure by about that much, and those from the blank were mostly more negative than the measured ones. This layer's mean shift is negative from the blank and positive from the stack with no layer, so the calculation doesn't show which way it moves a threshold.", "threshold_shift_of_all_cells_V": {"mean": -0.09, "standard_error": 0.071, "cells": 122, "mean_from_the_stack_with_no_layer": 0.162}, "r2SCAN": {"vacuum_step_hafnia_less_silica_eV": -0.88, "slab_gap_eV": 3.126, "highest_filled_state_shares": {"O": 0.92, "Si": 0.0, "Hf": 0.02, "Sn": 0.01, "Lu": 0.04}, "lowest_empty_state_shares": {"O": 0.6, "Si": 0.0, "Hf": 0.07, "Sn": 0.31, "Lu": 0.01}, "threshold_shift_V": -0.35, "largest_force_left_eV_per_angstrom": 0.18, "dopants": {"Lu": {"effective_coordination_number": 5.9, "oxygen_bond_angstrom": 2.238, "share_of_its_oxygens_on_Si": 0.0, "share_of_its_oxygens_on_Hf": 0.67}, "Sn": {"effective_coordination_number": 5.67, "oxygen_bond_angstrom": 2.097, "share_of_its_oxygens_on_Si": 0.0, "share_of_its_oxygens_on_Hf": 0.75}}, "Si_O_Si_bridges": 48, "oxygens_on_one_Si": 0, "O_O_bonds": 0}, "structure_from_the_learned_potentials": {"cell_angstrom": [10.5, 10.5, 29.0], "elements": "O Si O O Si Si O O O O O Si O Si O Si O O Si O O O O Si Si O Si O Si O Si O O O Si Si O O Si O O O Si O Si O Si Si Si O O O Si Si O O O Si O O O O O O O Si O O O O O O O O O Hf Hf O O O O O O O O Hf O O O O O O O Hf O O O O O O Hf Hf O O O O Hf O Hf Hf O O O Hf Hf O O O O Hf O O O Hf O Hf O O O Hf Hf Hf O Hf O Hf O Hf Hf Hf Hf O O Hf O Sn O O O O Sn O O Lu O Sn O O Sn Lu O O O O Sn O Sn", "tags": "10000011001001100010110110111100101010111001000100110000111000100000101021221112222212211222121221111221111112211112122111212222222222111122111111111111111111111111111", "positions_angstrom": [[8.431, 9.432, 9.439], [5.124, 1.172, 6.038], [5.323, 3.706, 8.376], [8.865, 1.651, 5.741], [7.66, 2.62, 6.26], [10.136, 1.412, 6.711], [7.784, 1.337, 12.132], [3.734, 0.429, 10.184], [8.237, 4.099, 6.007], [4.528, 6.225, 8.382], [8.244, 7.791, 11.372], [8.641, 9.618, 7.868], [7.549, 8.554, 5.016], [3.553, 0.929, 11.72], [3.097, 2.478, 11.726], [0.167, 6.698, 8.402], [8.772, 8.165, 7.166], [3.753, 8.69, 8.843], [2.832, 9.984, 9.23], [9.89, 0.076, 7.589], [9.895, 4.256, 10.002], [5.049, 0.958, 12.361], [0.75, 8.021, 7.606], [9.806, 7.342, 11.402], [1.016, 9.899, 11.674], [2.434, 0.303, 7.902], [7.334, 8.667, 10.364], [9.816, 5.886, 12.128], [2.348, 3.488, 10.721], [3.317, 4.337, 9.771], [5.025, 7.752, 8.426], [9.002, 6.321, 5.197], [6.199, 1.776, 10.096], [10.246, 2.674, 7.74], [9.288, 1.657, 11.632], [6.013, 2.256, 8.573], [10.376, 0.528, 12.091], [3.163, 4.462, 6.978], [10.33, 2.836, 9.325], [1.445, 4.475, 11.631], [6.502, 9.784, 11.147], [3.552, 1.296, 5.658], [1.809, 5.321, 6.676], [0.965, 10.247, 14.944], [9.44, 5.14, 6.226], [1.423, 5.681, 8.229], [2.34, 0.419, 6.292], [10.326, 4.461, 11.585], [8.935, 7.883, 5.557], [7.305, 10.165, 7.143], [1.464, 9.691, 10.108], [9.784, 3.076, 12.312], [4.047, 4.688, 8.37], [1.264, 8.144, 6.057], [5.156, 1.198, 7.676], [0.493, 4.634, 5.956], [6.259, 7.835, 9.488], [6.385, 0.861, 11.435], [9.357, 1.737, 10.023], [9.471, 5.82, 7.703], [0.996, 1.225, 5.886], [10.416, 8.448, 5.153], [0.262, 8.491, 12.113], [2.024, 6.709, 5.81], [6.22, 2.295, 5.548], [6.49, 9.203, 6.095], [7.465, 2.416, 7.864], [5.609, 8.139, 6.95], [10.344, 7.145, 9.891], [2.268, 9.375, 5.769], [1.364, 2.57, 9.792], [5.518, 10.246, 5.36], [4.478, 5.042, 23.934], [8.804, 1.369, 19.678], [6.962, 10.291, 22.166], [8.437, 3.292, 23.553], [10.42, 8.401, 18.586], [9.211, 6.638, 18.306], [4.004, 6.556, 18.036], [1.712, 3.288, 22.167], [4.48, 8.54, 23.93], [6.959, 3.292, 22.171], [9.685, 3.3, 21.966], [4.48, 1.541, 23.931], [8.792, 8.848, 17.228], [5.847, 5.042, 22.461], [4.438, 10.293, 21.974], [6.273, 8.532, 16.296], [8.772, 10.023, 14.787], [1.712, 6.788, 22.17], [2.038, 1.536, 23.981], [9.732, 1.544, 23.919], [8.8, 8.68, 19.878], [0.599, 5.039, 22.452], [3.614, 8.503, 19.798], [7.292, 8.543, 23.982], [2.037, 5.036, 23.982], [1.034, 1.499, 20.353], [1.07, 8.637, 20.346], [6.381, 1.552, 20.436], [2.645, 3.28, 20.162], [0.602, 8.537, 22.45], [4.434, 6.794, 21.975], [8.67, 3.094, 15.001], [6.357, 8.524, 20.476], [1.383, 3.274, 18.581], [2.345, 3.445, 16.662], [3.602, 5.026, 20.066], [4.815, 8.469, 17.895], [0.602, 1.538, 22.45], [7.293, 1.54, 23.981], [0.87, 5.041, 16.844], [3.68, 10.216, 18.111], [7.429, 10.264, 20.041], [7.814, 3.192, 20.014], [2.038, 8.54, 23.981], [3.402, 8.448, 16.359], [6.961, 6.791, 22.171], [1.715, 10.289, 22.164], [2.115, 6.622, 16.209], [6.419, 1.47, 16.289], [6.27, 5.058, 20.267], [9.731, 5.044, 23.927], [10.476, 5.054, 18.688], [9.732, 8.54, 23.922], [8.438, 6.79, 23.554], [4.432, 3.297, 21.976], [9.685, 6.792, 21.965], [7.29, 5.041, 23.984], [3.183, 3.287, 23.56], [8.439, 10.29, 23.551], [5.85, 1.541, 22.459], [9.688, 10.292, 21.965], [3.185, 10.288, 23.557], [1.076, 10.4, 18.308], [7.777, 6.86, 20.066], [3.582, 1.555, 19.867], [2.666, 6.775, 20.067], [3.184, 6.787, 23.56], [5.85, 8.542, 22.459], [2.496, 10.314, 19.916], [8.754, 5.018, 20.142], [1.057, 5.022, 20.418], [10.437, 1.703, 18.386], [1.326, 6.8, 18.58], [10.217, 8.507, 15.066], [6.373, 10.186, 18.325], [0.741, 2.141, 16.45], [6.546, 7.011, 18.433], [8.987, 1.093, 16.996], [7.514, 10.229, 16.457], [3.094, 4.962, 15.645], [2.406, 10.449, 12.381], [4.917, 1.535, 17.985], [6.569, 3.175, 18.389], [7.663, 3.152, 16.619], [8.874, 7.01, 15.127], [0.824, 8.413, 16.781], [2.299, 10.202, 16.454], [9.922, 1.412, 14.99], [3.97, 3.558, 18.007], [1.201, 7.203, 14.603], [9.192, 3.466, 18.201], [3.258, 1.531, 16.375], [7.714, 7.034, 16.696], [6.807, 5.109, 16.755], [5.336, 5.056, 18.424]]}, "structure_after_r2SCAN": {"cell_angstrom": [10.5, 10.5, 29.0], "elements": "O Si O O Si Si O O O O O Si O Si O Si O O Si O O O O Si Si O Si O Si O Si O O O Si Si O O Si O O O Si O Si O Si Si Si O O O Si Si O O O Si O O O O O O O Si O O O O O O O O O Hf Hf O O O O O O O O Hf O O O O O O O Hf O O O O O O Hf Hf O O O O Hf O Hf Hf O O O Hf Hf O O O O Hf O O O Hf O Hf O O O Hf Hf Hf O Hf O Hf O Hf Hf Hf Hf O O Hf O Sn O O O O Sn O O Lu O Sn O O Sn Lu O O O O Sn O Sn", "tags": "10000011001001100010110110111100101010111001000100110000111000100000101021221112222212211222121221111221111112211112122111212222222222111122111111111111111111111111111", "positions_angstrom": [[8.423, 9.442, 9.437], [5.124, 1.172, 6.038], [5.323, 3.706, 8.376], [8.865, 1.651, 5.741], [7.66, 2.62, 6.26], [10.136, 1.412, 6.711], [7.752, 1.369, 12.14], [3.724, 0.41, 10.208], [8.237, 4.099, 6.007], [4.528, 6.225, 8.382], [8.236, 7.792, 11.359], [8.641, 9.618, 7.868], [7.549, 8.554, 5.016], [3.537, 0.937, 11.734], [3.063, 2.472, 11.709], [0.167, 6.698, 8.402], [8.772, 8.165, 7.166], [3.753, 8.69, 8.843], [2.848, 9.989, 9.216], [9.89, 0.076, 7.589], [9.874, 4.244, 10.02], [5.031, 0.957, 12.368], [0.75, 8.021, 7.606], [9.794, 7.357, 11.39], [1.007, 9.898, 11.589], [2.434, 0.303, 7.902], [7.325, 8.683, 10.362], [9.855, 5.921, 12.154], [2.34, 3.485, 10.69], [3.335, 4.332, 9.769], [5.025, 7.752, 8.426], [9.002, 6.321, 5.197], [6.178, 1.763, 10.091], [10.246, 2.674, 7.74], [9.293, 1.679, 11.778], [6.013, 2.256, 8.573], [10.339, 0.435, 12.166], [3.163, 4.462, 6.978], [10.314, 2.814, 9.351], [1.445, 4.504, 11.551], [6.506, 9.794, 11.161], [3.552, 1.296, 5.658], [1.809, 5.321, 6.676], [1.312, 8.127, 14.85], [9.44, 5.14, 6.226], [1.423, 5.681, 8.229], [2.34, 0.419, 6.292], [10.335, 4.464, 11.602], [8.935, 7.883, 5.557], [7.305, 10.165, 7.143], [1.45, 9.717, 10.046], [9.78, 3.124, 12.354], [4.047, 4.688, 8.37], [1.264, 8.144, 6.057], [5.156, 1.198, 7.676], [0.493, 4.634, 5.956], [6.25, 7.851, 9.49], [6.376, 0.874, 11.447], [9.426, 1.706, 10.14], [9.471, 5.82, 7.703], [0.996, 1.225, 5.886], [10.416, 8.448, 5.153], [0.314, 8.479, 12.047], [2.024, 6.709, 5.81], [6.22, 2.295, 5.548], [6.49, 9.203, 6.095], [7.465, 2.416, 7.864], [5.609, 8.139, 6.95], [10.315, 7.138, 9.88], [2.268, 9.375, 5.769], [1.375, 2.572, 9.745], [5.518, 10.246, 5.36], [5.008, 2.935, 23.703], [9.314, -0.737, 19.365], [7.493, 8.184, 21.936], [8.968, 1.185, 23.322], [10.904, 6.329, 18.396], [9.627, 4.527, 18.04], [4.45, 4.458, 17.867], [2.243, 1.181, 21.937], [5.01, 6.433, 23.7], [7.49, 1.186, 21.94], [10.215, 1.193, 21.735], [5.011, -0.566, 23.7], [9.34, 6.796, 16.888], [6.378, 2.935, 22.23], [4.968, 8.186, 21.743], [6.746, 6.426, 16.079], [9.132, 7.962, 14.488], [2.243, 4.681, 21.939], [2.568, -0.571, 23.75], [10.263, -0.564, 23.689], [9.245, 6.573, 19.595], [1.129, 2.932, 22.222], [4.068, 6.394, 19.57], [7.822, 6.436, 23.751], [2.568, 2.929, 23.752], [1.557, -0.587, 20.107], [1.472, 6.792, 20.111], [6.928, -0.544, 20.225], [3.017, 1.109, 19.934], [1.132, 6.43, 22.22], [4.964, 4.687, 21.744], [9.054, 1.031, 14.683], [6.837, 6.421, 20.234], [1.852, 1.169, 18.268], [2.78, 1.409, 16.288], [4.136, 2.782, 19.72], [5.276, 6.336, 17.632], [1.133, -0.569, 22.219], [7.823, -0.566, 23.75], [1.515, 3.136, 16.709], [4.138, 8.061, 17.81], [7.902, 8.166, 19.796], [8.305, 1.069, 19.763], [2.568, 6.432, 23.75], [3.87, 6.303, 16.012], [7.492, 4.684, 21.94], [2.245, 8.182, 21.934], [2.576, 4.562, 15.627], [6.861, -0.616, 15.991], [6.768, 2.979, 20.019], [10.261, 2.937, 23.696], [10.97, 2.982, 18.491], [10.263, 6.433, 23.691], [8.969, 4.683, 23.324], [4.963, 1.19, 21.745], [10.216, 4.685, 21.735], [7.821, 2.934, 23.753], [3.714, 1.18, 23.329], [8.969, 8.183, 23.32], [6.38, -0.566, 22.229], [10.219, 8.185, 21.735], [3.715, 8.18, 23.326], [1.527, 8.323, 17.971], [8.236, 4.738, 19.818], [4.069, -0.529, 19.516], [3.288, 4.586, 19.825], [3.715, 4.68, 23.329], [6.381, 6.435, 22.228], [2.955, 8.212, 19.661], [9.256, 2.912, 19.92], [1.571, 2.763, 20.209], [10.895, -0.358, 18.028], [1.623, 4.727, 18.763], [10.534, 6.439, 14.974], [6.853, 8.111, 18.073], [1.126, 0.197, 16.083], [6.98, 4.916, 18.192], [9.406, -0.925, 16.667], [7.955, 8.15, 16.197], [3.369, 2.812, 15.03], [2.36, 10.444, 12.378], [5.322, -0.55, 17.618], [7.025, 1.034, 18.165], [8.122, 1.045, 16.366], [9.269, 4.878, 14.916], [1.325, 6.083, 16.594], [2.762, 8.062, 16.205], [10.332, -0.636, 14.633], [4.512, 1.511, 17.441], [1.483, 5.226, 14.194], [9.649, 1.405, 17.918], [3.645, -0.597, 16.093], [8.16, 4.894, 16.496], [7.242, 2.983, 16.522], [5.802, 2.901, 18.184]]}, "run_times": ["melt and quench of 2 cells with the learned potential PET-MAD, 64 runs (167 atoms): 2,305 to 6,877 s each on 4 vCPUs (AMD EPYC, Intel Xeon).", "r²SCAN relaxation, 128 runs (167 atoms): 154 to 1,148 s each on 16 vCPUs (AMD EPYC, Intel Xeon).", "HSE06 single point, 4 runs (167 atoms): 559 to 958 s each on 16 vCPUs (AMD EPYC, Intel Xeon)."]}